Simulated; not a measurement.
{"formula": "NaLi2AsO4", "space_group": "Pmn2_1", "property": "effective masses", "method": {"name": "r²SCAN without spin–orbit coupling or phonons, as the bare bands' conductivity masses, averaged over each edge's carriers at 300 K", "program": "The DFT code and BoltzTraP2 26.3.1", "known_error": "We have no test on bands as narrow as its holes', whose masses depend strongly on the functional, and whose real carriers often hop as small polarons, while in our tests the electrons' masses of 12 semiconductors were 8% off HSE06's."}, "notes": ["A carrier's mass is the harmonic mean over directions.", "The distance to the next band is the least at one k-point, among the states within 0.1 eV of the edge.", "Coordinates of k are in the reciprocal axes of the conventional cell.", "The remaining notes are on the crystal's structure and ground state.", "The gap in r²SCAN is typically 20 to 30% too narrow, by our tests."], "structure": {"cell": {"a": 6.999, "b": 5.174, "c": 5.025}, "sites": [["Na", "2a", 0, 0.2149, 0], ["Li", "4b", 0.2497, 0.3209, 0.4847], ["As", "2a", 0, 0.8105, 0.4751], ["O", "2a", 0, 0.1332, 0.5384], ["O", "2a", 0, 0.7691, 0.1399], ["O", "4b", 0.1977, 0.6722, 0.6044]], "relaxed_in": "r²SCAN", "starting_structure": "a calculated one from the Materials Project"}, "values": {"electron_mass_mₑ": 0.54, "electron_masses_by_direction_mₑ": {"along b": 0.52, "along c": 0.53, "along a": 0.56}, "electron_density_of_states_mass_mₑ": 0.53, "effective_density_of_conduction_states_at_300_K_per_cm3": 9.6e+18, "conduction_bottom_at": "Γ", "distance_to_the_next_conduction_band_eV": 1.97, "hole_mass_mₑ": 6.1, "hole_masses_by_direction_mₑ": {"along b": 4.6, "along a": 5.7, "along c": 10}, "hole_density_of_states_mass_mₑ": 5.7, "effective_density_of_valence_states_at_300_K_per_cm3": 3.4e+20, "valence_top_at": "zone-boundary point k = (0, 0.5, 0)", "distance_to_the_next_valence_band_eV": 0.0}, "ground_state": {"method": "r²SCAN", "program": "dft", "energy_above_hull_meV_per_atom": 0, "magnetic_order": "none"}, "run_times": {"this_property": ["r²SCAN single point with band energies (16 atoms, 72 k-points, bands at 60 k-points): 19 s on 4 vCPUs (AMD EPYC).", "r²SCAN single point with band energies, 4 runs (16 atoms, 72 k-points): from 11 s (bands at 122 k-points) to 14 s (bands at 259 k-points) on 16 vCPUs (AMD EPYC), summing to 51 s.", "BoltzTraP2, band interpolation and Boltzmann transport (16 atoms, 7 bands, 401 irreducible k-points): 8 s on 4 vCPUs (AMD EPYC).", "Together these used 15 vCPU-minutes."]}}